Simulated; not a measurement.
{"formula": "Hf3Cu2Zn7", "space_group": "R-3m", "property": "plasma frequency and Fermi velocity", "method": {"name": "r²SCAN", "program": "The DFT code and BoltzTraP2 26.3.1", "known_error": "In our tests on 28 metals, its plasma frequencies missed the measured ones by 13% in the median and were mostly too high, most of all in the magnets Fe and FeSn, at 1.7 and 2.6 times the measured."}, "notes": ["BoltzTraP2 interpolated the bands from 826 irreducible k-points. The sums over the Fermi surface are at 300 K, without spin–orbit coupling. The plasma frequency is Drude's, unscreened. All electrons are taken to have one mean free path λ, which isn't calculated. Correlations that make electrons heavier are left out.", "These are the figures of the magnetic order that is given, and can change much with that order.", "The remaining notes are on the crystal's structure and ground state.", "r²SCAN can give a metal moments that are too large, or that the real one lacks, and can choose the wrong order."], "values": {"plasma_frequency_eV": 4.29, "rms_fermi_velocity_1e5_m_per_s": 4.72, "resistivity_times_mean_free_path_1e-16_ohm_m2": 13.9, "lowest_plasma_frequency_eV": 4.01, "highest_plasma_frequency_eV": 4.42, "resistivity_times_mean_free_path_along_best_axis_1e-16_ohm_m2": 13.1, "resistivity_times_mean_free_path_along_worst_axis_1e-16_ohm_m2": 15.6, "spin_polarisation_of_current_percent": -6}, "structure": {"cell": {"a": 5.086, "c": 24.414}, "sites": [["Hf", "3a", 0, 0, 0], ["Hf", "6c", 0, 0, 0.1429], ["Cu", "6c", 0, 0, 0.3346], ["Zn", "3b", 0, 0, 0.5], ["Zn", "18h", 0.1639, 0.8361, 0.2513]], "relaxed_in": "r²SCAN", "starting_structure": "a calculated one from the Alexandria database"}, "ground_state": {"method": "r²SCAN", "program": "dft", "energy_above_hull_meV_per_atom": 28, "magnetic_order": "ferromagnetic"}, "notes_on_the_results": {"notes": ["The plasma frequency is 4.42 eV in the ab plane and 4.01 along c, with a root mean square of 4.29.", "The resistivity times λ is 13.1 × 10⁻¹⁶ Ω m² in the ab plane and 15.6 along c, with a harmonic mean of 13.9.", "The mean plasma frequency is 2.95 eV for the majority spin and 3.12 eV for the minority spin, which add in squares. In these sums the two spins have 0.21 and 0.27 states per eV and atom, with root-mean-square velocities of 4.87 and 4.60 × 10⁵ m/s. With one relaxation time, the current's spin polarisation is 6%, in favour of the minority spin."]}, "run_times": {"this_property": ["r²SCAN single point with band energies, 8 runs (12 atoms, 784 k-points, spin-polarised): from 26 s (bands at 290 k-points) to 2.7 min (bands at 132 k-points) on 16 vCPUs, summing to 9.1 min.", "BoltzTraP2, band interpolation and Boltzmann transport, 4 runs (12 atoms, 14 bands): from 5 s (58 irreducible k-points) to 9 s (826 irreducible k-points) on 4 vCPUs (AMD EPYC), summing to 27 s.", "Together these used 2.4 vCPU-hours."]}}